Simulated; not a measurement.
{"formula": "NaMo2O2Cl6", "space_group": "C2/m", "property": "phonon spectrum", "method": {"name": "harmonic phonons by finite displacements in r²SCAN+U+rVV10", "program": "Our DFT code for the forces and phonopy 4.13 for the interpolation, with our own scripts for the force constants and sums", "known_error": "In our tests of r²SCAN, 11 of 136 crystals with a measured structure had an imaginary mode, and in 7 crystals whose lowest mode was at 20i to 73i cm⁻¹, VASP's lay within 9 cm⁻¹ of it."}, "notes": ["The electrons are smeared by 0.15 eV, which weakens any anomaly that comes from the Fermi surface.", "The zone's boundary is listed only where a wave doubles the cell.", "r²SCAN can invent an imaginary mode in a magnetic metal: in our test it gave a stable ferromagnet (hcp Co) a large one, in two programs.", "The k-points can move a metal's low modes far: in our tests a denser mesh raised one by half in one metal, and made a large imaginary one real in another.", "The spectrum is that of this magnetic state, and weak moments that the real metal lacks could hide an instability.", "A negative frequency is an imaginary one.", "Wavevectors q are in the reciprocal axes of the conventional cell.", "The remaining notes are on the crystal's structure and ground state.", "The crystal's structure is within 0.1 Å of space group Immm.", "r²SCAN+U+rVV10 can choose the wrong magnetic order, or give one to a crystal that really has none."], "caution": "Some of these results are doubtful; see the notes after them.", "values": {"has_imaginary_modes": null, "highest_frequency_cm-1": 630, "optical_frequencies_at_gamma_cm-1": [16, 47, 58, 89, 93, 93, 100, 110, 112, 118, 118, 120, 136, 136, 148, 178, 224, 242, 262, 285, 321, 323, 336, 354, 370, 376, 389, 392, 490, 499], "frequencies_at_zone_boundary_cm-1": {"q = (1, 0, 0)": [-11, 23, 35, 38, 50, 54, 89, 93, 103, 104, 110, 112, 120, 122, 123, 132, 134, 161, 171, 221, 233, 246, 274, 313, 337, 355, 356, 376, 387, 400, 411, 491, 498], "q = (0, 0, 1/2)": [26, 27, 40, 53, 58, 63, 70, 87, 90, 105, 107, 110, 119, 119, 124, 133, 136, 165, 172, 226, 241, 246, 279, 324, 335, 345, 353, 376, 382, 392, 402, 491, 498], "q = (1, 0, 1/2)": [29, 32, 40, 53, 58, 61, 70, 88, 90, 102, 106, 111, 115, 122, 126, 132, 134, 165, 173, 223, 227, 251, 276, 325, 336, 343, 356, 379, 390, 392, 392, 491, 498], "q = (1/2, 1/2, 0)": [36, 60, 63, 76, 89, 94, 96, 108, 118, 123, 127, 130, 142, 146, 154, 160, 185, 235, 248, 268, 276, 294, 304, 307, 311, 316, 318, 338, 343, 393, 397, 625, 630], "q = (1/2, 1/2, 1/2)": [46, 60, 62, 84, 88, 89, 99, 103, 113, 116, 124, 137, 142, 144, 146, 173, 180, 235, 250, 265, 276, 294, 304, 308, 316, 323, 324, 331, 334, 393, 397, 625, 630]}, "dispersion_cm-1": {"(ζ, 0, 0)": {"ζ = 0": [0, 0, 0, 16, 47, 58, 89, 93, 93, 100, 110, 112, 118, 118, 120, 136, 136, 148, 178, 224, 242, 262, 285, 321, 323, 336, 354, 370, 376, 389, 392, 490, 499], "ζ = 1/2*": [18, 20, 24, 34, 41, 56, 89, 91, 98, 103, 109, 114, 115, 121, 122, 133, 136, 155, 175, 223, 239, 252, 280, 315, 332, 346, 357, 374, 381, 392, 402, 491, 498], "ζ = 1": [-11, 23, 35, 38, 50, 54, 89, 93, 103, 104, 110, 112, 120, 122, 123, 132, 134, 161, 171, 221, 233, 246, 274, 313, 337, 355, 356, 376, 387, 400, 411, 491, 498]}, "(0, ζ, 0)": {"ζ = 0": [0, 0, 0, 16, 47, 58, 89, 93, 93, 100, 110, 112, 118, 118, 120, 136, 136, 148, 178, 224, 242, 262, 285, 321, 323, 336, 354, 370, 376, 389, 392, 490, 499], "ζ = 1/2*": [35, 55, 64, 76, 92, 92, 97, 108, 118, 122, 127, 131, 143, 145, 153, 160, 185, 235, 248, 267, 276, 294, 304, 307, 310, 316, 318, 338, 343, 393, 397, 625, 630], "ζ = 3/4*": [-15, 8, 39, 48, 82, 87, 95, 111, 116, 118, 127, 127, 131, 140, 146, 162, 178, 229, 242, 250, 274, 285, 288, 310, 327, 340, 340, 343, 353, 368, 375, 564, 565], "ζ = 1": [-11, 23, 35, 38, 50, 54, 89, 93, 103, 104, 110, 112, 120, 122, 123, 132, 134, 161, 171, 221, 233, 246, 274, 313, 337, 355, 356, 376, 387, 400, 411, 491, 498]}, "(0, 0, ζ)": {"ζ = 0": [0, 0, 0, 16, 47, 58, 89, 93, 93, 100, 110, 112, 118, 118, 120, 136, 136, 148, 178, 224, 242, 262, 285, 321, 323, 336, 354, 370, 376, 389, 392, 490, 499], "ζ = 1/4*": [17, 18, 34, 39, 53, 56, 75, 89, 98, 102, 109, 113, 118, 119, 119, 134, 136, 156, 177, 225, 242, 253, 282, 323, 331, 340, 354, 373, 379, 390, 397, 491, 499], "ζ = 1/2": [26, 27, 40, 53, 58, 63, 70, 87, 90, 105, 107, 110, 119, 119, 124, 133, 136, 165, 172, 226, 241, 246, 279, 324, 335, 345, 353, 376, 382, 392, 402, 491, 498]}}, "density_of_states": {"bin_width_cm-1": 40, "percent_of_modes": [5, 9, 17, 16, 6, 4, 9, 7, 14, 7, 0, 0, 2, 1, 1, 2], "percent_imaginary": 0.8}, "mean_frequency_cm-1": null, "zero_point_energy_meV_per_atom": null, "vibrational_entropy_J_per_K_mol_atoms": null, "isochoric_heat_capacity_J_per_K_mol_atoms": null}, "structure": {"cell": {"a": 15.716, "b": 3.751, "c": 10.499, "beta": 131.41}, "sites": [["Na", "2a", 0, 0, 0], ["Mo", "4i", 0.4988, 0, 0.6748], ["O", "4i", 0.0008, 0, 0.3297], ["Cl", "4i", 0.3578, 0, 0.6943], ["Cl", "4i", 0.358, 0, 0.3575], ["Cl", "4i", 0.3626, 0, 0.0245]], "relaxed_in": "r²SCAN+U+rVV10 (U = 2.7 eV on Mo)", "starting_structure": "a calculated one, made by putting other elements into a structure from the Materials Project or the Crystallography Open Database and relaxing it with the learned potential PET-OMat"}, "ground_state": {"method": "r²SCAN+U+rVV10", "program": "our DFT code", "energy_above_hull_meV_per_atom": 24, "magnetic_order": "antiferromagnetic"}, "notes_on_the_results": {"notes": ["The force constants are from frozen waves at 6 distinct wavevectors, on a superlattice that is at least 7 Å across. The softest waves were calculated again with more k-points. One more wave was calculated, where the interpolation was imaginary.", "It isn't settled whether any mode is imaginary. The lowest calculated mode is 11i cm⁻¹ at the zone-boundary point q = (1, 0, 0). That mode's stiffness is within the calculation's noise of zero. It has 83% of its kinetic energy on Cl and 16% on Mo. Cl moves furthest.", "The sums over the modes don't count as values, since they need every mode to be real, which is in doubt. With every imaginary mode, which is 0.8% of all, taken as a real one of the same size, the sums over the zone give a mean frequency of 216 cm⁻¹, a zero-point energy of 40.2 meV per atom, and at 298 K an entropy of 32.0 and a heat capacity of 22.2 J/(K·mol of atoms). The lowest gap in the spectrum runs from 411 to 490 cm⁻¹.", "It's calculated as a metal, without LO–TO splitting, so if the real crystal has a gap, the top of each band of modes may be too low.", "The forces are those of its calculated antiferromagnetic order at 0 K.", "The dispersion's lines are in the reciprocal axes of the conventional cell, and run from Γ up to the wave that doubles the primitive cell. A point with * is interpolated, which is least sure for the lowest branches, and can make a real mode imaginary. On a superlattice under 10 Å across, a low mode with * can be off by half or more, as one was in our test of HfVGe. A mode with * that lies below the lowest calculated one may be the interpolation's own error. Here the interpolation may well make the lowest modes too soft.", "The remaining notes are on the crystal's structure and ground state.", "The ground state's Fermi level lies about 0.6 eV above a gap of about 0.4 eV, with 2 electrons between them for every 22 atoms.", "A U works against bonds between atoms of Mo or W, and favours moments in their place. In this crystal, atoms of Mo or W have moments, and their polyhedra share edges or faces. Not all such neighbours really bond. But if these do, their moments, their couplings and the gap may be false, and a form with shorter bonds may be more stable. An oxide may also seem much more stable than it is: of 36 with such moments, the U lowered the energy above the hull in 28, and by over 100 meV per atom in 11.", "The crystal comes out as a metal with its U, which suits insulators: a U favours moments, and an order of charges or orbitals that would open a gap can be missed."]}, "run_times": {"this_property": ["Our DFT code, r²SCAN+U+rVV10 single point, 133 runs (spin-polarised): from 36 s (22 atoms, 160 k-points) to 9.2 min (44 atoms, 192 k-points) on 16 vCPUs, summing to 9.0 h.", "Our DFT code, r²SCAN+U+rVV10 single point, 13 runs (spin-polarised): from 2.0 min to 5.2 min (both of those: 110 atoms, 30 k-points) on 32 vCPUs, summing to 44 min.", "phonopy, phonon spectrum and thermal properties from given force constants (11 atoms): 2 s on 4 vCPUs (Intel Xeon).", "phonopy, phonon density of states from given force constants (11 atoms): 2 s on 4 vCPUs (Intel Xeon).", "phonopy, phonon dispersion from given force constants (11 atoms): 2 s on 4 vCPUs (Intel Xeon).", "Together these used 167 vCPU-hours."]}}